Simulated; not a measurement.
{"formula": "CuCoO2", "space_group": "R-3m", "property": "effective masses", "method": {"name": "r²SCAN+U without spin–orbit coupling or phonons, as the bare bands' conductivity masses, averaged over each edge's carriers at 300 K", "program": "The DFT code and BoltzTraP2 26.3.1"}, "notes": ["A carrier's mass is the harmonic mean over directions.", "The distance to the next band is the least at one k-point, among the states within 0.1 eV of the edge.", "Coordinates of k are in the reciprocal axes of the conventional cell.", "The remaining notes are on the crystal's structure and ground state.", "r²SCAN+U puts Cu's and Ag's filled d levels too high, so such a compound's gap is typically 0.8 to 1.5 eV too narrow, and can close."], "caution": "Some of these results are doubtful; see the notes after them.", "values": {"electron_mass_mₑ": 0.85, "electron_masses_by_direction_mₑ": {"in the ab plane": 0.92, "along c": 0.74}, "electron_density_of_states_mass_mₑ": 2.9, "effective_density_of_conduction_states_at_300_K_per_cm3": 1.2e+20, "conduction_bottom_at": "near k = (0, 0.32, 0.94)", "distance_to_the_next_conduction_band_eV": 1.28, "hole_mass_mₑ": 3.7, "hole_masses_by_direction_mₑ": {"in the ab plane": 2.6, "along c": 33}, "hole_density_of_states_mass_mₑ": 28, "effective_density_of_valence_states_at_300_K_per_cm3": 3.7e+21, "valence_top_at": "near k = (0.33, 0.27, 1.5)", "distance_to_the_next_valence_band_eV": 1.02}, "structure": {"cell": {"a": 2.837, "c": 16.889}, "sites": [["Cu", "3a", 0, 0, 0], ["Co", "3b", 0, 0, 0.5], ["O", "6c", 0, 0, 0.1088]], "relaxed_in": "r²SCAN+U (U = 2.3 eV on Co)", "starting_structure": "a calculated one from the Materials Project"}, "ground_state": {"method": "r²SCAN+U", "program": "dft", "energy_above_hull_meV_per_atom": 0, "magnetic_order": "none"}, "notes_on_the_results": {"notes": ["The gap of these bands, 1.33 eV, is well under HSE06's with spin–orbit coupling, 2.42, but HSE06 can overstate the gaps of such compounds, so either may be the nearer.", "The remaining notes are on the crystal's structure and ground state.", "One compound that might be among its lowest competing phases, Cu₅Co₁₉O₃₂ (structure by analogy, space group R3m, with 56 atoms in its primitive cell), went uncalculated, so the energy above the hull may be too low."], "on_the_method": {"known_error": "We have no test on bands as narrow as its holes', whose masses depend strongly on the functional and the U, and whose real carriers often hop as small polarons."}}, "run_times": {"this_property": ["r²SCAN+U single point with band energies, 6 runs (4 atoms, 1,323 k-points): from 8 s (bands at 2 k-points) to 12 s (bands at 252 k-points) on 4 vCPUs (Intel Xeon), summing to 61 s.", "BoltzTraP2, band interpolation and Boltzmann transport (4 atoms, 2 bands, 648 irreducible k-points): 12 s on 4 vCPUs (Intel Xeon).", "Together these used 4.9 vCPU-minutes."]}}